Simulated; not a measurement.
{"formula": "FeAl2", "space_group": "I4/mmm", "property": "Bader charges", "method": {"name": "r²SCAN, with Bader's analysis of the density", "program": "our DFT code", "known_error": "In our tests on over 100 crystals, our DFT code's and VASP's mean charges of an element differed by 0.01 e in the median, and by about 0.3 e at most, in perchlorates, where our DFT code's match a calculation with all the electrons."}, "notes": ["A Bader charge is not an oxidation state: in a salt it's usually smaller, and in an alloy it also counts how the atoms share the space.", "Our own script averages the atoms' charges, and gives any maximum of the density on a bond between two like atoms of a non-metal or metalloid to those atoms.", "Electrons between the atoms, as in an electride, count as an atom's unless the density has a maximum there.", "The remaining notes are on the crystal's structure and ground state.", "r²SCAN can give a metal moments that are too large, or that the real one lacks, and can choose the wrong order."], "caution": "The crystal's structure or ground state is in some doubt; see the notes after the results.", "values": {"mean_charges_e": {"Fe": -2.63, "Al": 1.32}, "mean_basin_volumes_Å3": {"Fe": 21.4, "Al": 8.2}}, "structure": {"cell": {"a": 2.998, "c": 8.444}, "sites": [["Fe", "2a", 0, 0, 0], ["Al", "4e", 0, 0, 0.3462]], "relaxed_in": "r²SCAN", "starting_structure": "a calculated one, made by putting other elements into a structure from the Materials Project or the Crystallography Open Database and relaxing it with the learned potential PET-OMat"}, "ground_state": {"method": "r²SCAN", "program": "our DFT code", "energy_above_hull_meV_per_atom": 0, "magnetic_order": "antiferromagnetic"}, "notes_on_the_results": {"notes": ["The remaining notes are on the crystal's structure and ground state.", "Learned potentials relaxed some other structures of this formula and put them higher, and DFT didn't calculate them, so one may still be lower."]}, "run_times": {"this_property": ["Our DFT code, r²SCAN single point with Bader charges (6 atoms, 1,152 k-points, spin-polarised): 48 s on 4 vCPUs (AMD EPYC)."]}}